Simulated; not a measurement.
{"formula": "CmIO5", "space_group": "C2/c", "property": "refractive index and optical absorption", "method": {"name": "r²SCAN by independent particles, moved to HSE06's gap, without excitons, local fields, phonons or spin–orbit coupling", "program": "dft", "known_error": "We have no test on magnets, and in our tests on 54 other crystals with direct gaps over 1.2 eV, it missed the refractive index measured below the gap by 3% on average."}, "notes": ["In a magnet one shift for all transitions is crude, and those within an ion's own shell, which colour many such crystals, are missing. If p, d or f levels of Cm and I form a band edge, spin–orbit coupling mixes them, which can brighten a weak or forbidden transition, though not one that parity forbids, and can shrink the spread between polarisations. r²SCAN misplaces the f levels of Cm, so the transitions from or to them are unreliable.", "The onsets share the error of HSE06's gap. We have no test on such magnets, and in our tests on four magnetic dioxides of actinides HSE06 missed the measured gap by 0.3 eV on average.", "The remaining notes are on the crystal's structure and ground state.", "Rough estimates, from structures that learned potentials relaxed, put some other structures of this formula higher, and DFT didn't calculate them.", "Nearly all the compounds of Cm from which the hull is built are copies of like elements' compounds, so a missing competing phase is likelier than usual.", "The gap in r²SCAN is typically 20 to 30% too narrow, by our tests.", "With spin–orbit coupling a gap in r²SCAN is usually too narrow, so it needn't be nearer the real one than the gap without.", "r²SCAN can choose the wrong magnetic order, or give one to a crystal that really has none."], "caution": "Some of these results are doubtful; see the notes after them.", "structure": {"cell": {"a": 9.01, "b": 6.524, "c": 7.677, "beta": 115.3}, "sites": [["Cm", "4e", 0, 0.4602, 0.25], ["I", "4a", 0, 0, 0], ["O", "4e", 0, 0.0787, 0.25], ["O", "8f", 0.0088, 0.2839, 0.9711], ["O", "8f", 0.2225, 0.0126, 0.6138]], "relaxed_in": "r²SCAN", "starting_structure": "a guess, made by putting other elements into another crystal's structure, with its cell estimated from like compounds, by learned potentials and a fit to DFT's volumes"}, "values": {"refractive_index_at_long_wavelengths": 2.02, "electronic_permittivity": 4.1, "refractive_index_at_589_nm": 2.1, "refractive_index_at_589_nm_by_polarisation": {"along c": 2.04, "along b": 2.06, "perpendicular to the bc plane": 2.2}, "birefringence_at_long_wavelengths": 0.114, "birefringence_at_589_nm": 0.158, "abbe_number": 15, "onset_of_direct_absorption_at_1_per_μm_eV": 3.01, "onset_above_band_gap_eV": 0.16, "onset_of_direct_absorption_at_10_per_μm_eV": 3.53, "direct_absorption_at_589_nm_per_μm": 0, "efficiency_of_an_ideal_solar_cell_0.5_μm_thick_by_direct_absorption_percent": 4.3}, "ground_state": {"method": "r²SCAN", "program": "dft", "energy_above_hull_meV_per_atom": 24, "magnetic_order": "antiferromagnetic"}, "notes_on_the_results": {"notes": ["Every transition is moved up by 1.28 eV, which makes the least direct gap 2.92 eV, as in HSE06. The band gap in HSE06 is 2.85 eV, and without phonons nothing is absorbed between the two.", "The transition across r²SCAN's least direct gap, at Γ, is weak: its Kane energy 2|p|²/m is 0.14 eV, as a mean over polarisations. The first transition at that point whose mean Kane energy is 1 eV or more lies 2.01 eV higher.", "Some polarisation reaches 1 per μm at 2.98 eV, and at 3.14 eV all of them do, a spread of 0.16 eV. The first polarisation lies along b and the last at 14° from c, 90° apart.", "Up to 10 eV, the mean ε₂, smoothed by 0.1 eV, has peaks of 2.2 at 3.9 eV and 2.4 at 6.4 eV.", "Sunlight (AM1.5G) offers 2.7 mA/cm² above the band gap of 2.85 eV, of which a film 500 nm thick on a mirror, with no reflection at its front, absorbs 1.9 by direct transitions. With only the radiative loss of a perfect absorber with that gap, a film's efficiency would be 4.3%.", "Spin–orbit coupling, which is left out, narrows the band gap by an estimated 0.51 eV, and may move the onsets by as much. The Abbe number would be lower, with the edge so near to blue light. A solar cell's efficiency could be far from this one."]}, "run_times": {"this_property": ["HSE06 single point with band energies (14 atoms, 45 k-points, bands at 5 k-points, spin-polarised): 5.3 min on 16 vCPUs (Intel Xeon).", "r²SCAN single point with independent-particle optics, 2 runs (14 atoms, 192 k-points, spin-polarised): 60 s (1 k-point for the optics, 45 empty bands) and 9.8 min (68 empty bands, k·p interpolation between the k-points) on 16 vCPUs.", "Together these used 4.3 vCPU-hours."]}}